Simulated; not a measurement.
{"formula": "AgMoSbO6", "space_group": "P-31c", "property": "point defect", "of": {"defect": "O vacancy"}, "method": {"name": "HSE06 supercell at one k-point, with the atoms held where r²SCAN left them after a search in PBEsol, and corrected for its size", "program": "VASP 6.6.1, with our DFT code for the band gap and the permittivities, and pydefect 0.10.1 for the correction", "known_error": "Seven anion vacancies' levels were 0.5 eV from measured ones on average."}, "notes": ["The remaining notes are on the crystal's structure and ground state.", "r²SCAN puts Cu's and Ag's filled d levels too high, so such a compound's gap is typically 0.8 to 1.5 eV too narrow, and can close."], "caution": "Some of these results are doubtful; see the notes after them.", "values": {"host_band_gap_eV": 1.34, "stable_charges": [2, 0], "further_charges_may_be_stable": true, "transition_levels": [{"charges": "+2/0", "above_valence_band_eV": 0.75, "below_conduction_band_eV": 0.59}]}, "structure": {"cell": {"a": 5.264, "c": 9.94}, "sites": [["Ag", "2b", 0, 0, 0], ["Mo", "2c", "1/3", "2/3", 0.25], ["Sb", "2d", "2/3", "1/3", 0.25], ["O", "12i", 0.0086, 0.388, 0.1418]], "relaxed_in": "r²SCAN", "starting_structure": "a calculated one from the Alexandria database"}, "ground_state": {"method": "r²SCAN", "program": "our DFT code", "energy_above_hull_meV_per_atom": 115, "magnetic_order": "none"}, "notes_on_the_results": {"notes": ["The perfect crystal gains by a distortion that a defect or a carrier set off in another calculation, so it is probably unstable at 0 K, and these numbers are for the undistorted form.", "Charges from +2 to 0 were calculated, in a supercell of 72 atoms whose images lie 9.9 Å apart. There, at one mean-value k-point, away from Γ, VASP relaxed six defect structures with PBEsol, and then, with r²SCAN, the best at each charge that the defect held. A relaxation stops, often at its first step in the second functional, once it is predicted to gain under 4 meV more in the first or 8 meV in the second, and that gain is counted. One that runs out of steps may have up to 50 meV left. The size correction (after Kumagai and Oba) uses a static permittivity taken as 23 to 111 by axis. In our DFT code's perturbation theory with r²SCAN a polar vibration is imaginary, at 66i cm⁻¹, so the crystal has no static permittivity of its own, and that vibration is taken as real and very soft.", "VASP then ran HSE06 on four of the defect's structures and on the perfect cell, with the atoms held. Those are the states that were stable in r²SCAN or might become so, and the hybrid hasn't tested any other charge. The valence-band top is the perfect cell's highest level, moved by r²SCAN's step from its k-point to the true top, and the gap of 1.3 eV is HSE06's by our DFT code. These values leave out spin–orbit coupling, which narrows the ground state's gap by 0.02 eV.", "As the Fermi level rises through the gap, the defect's charge goes from +2 to 0. (+2/0) lies 0.75 eV above the valence-band top and 0.59 eV below the conduction-band bottom. It takes more than one electron at once, but there the charge +1 lies 0.03 eV higher, so near that a negative U isn't shown. No negative state was found to be stable in the gap.", "Counting from the valence-band top, the study from r²SCAN's energies, in the same gap, has (+2/0) at 0.70 eV.", "At a charge of +2, its nearest Mo (at first 1.93 Å away) moves about 0.35 Å outwards, and its nearest Sb (at first 1.99 Å away) moves about 0.35 Å outwards. At a charge of 0, its nearest Mo (at first 1.93 Å away) moves about 0.65 Å outwards, and its nearest Sb (at first 1.99 Å away) moves about 0.35 Å inwards.", "At a charge of +1, HSE06 leaves a force of 0.8 eV/Å, net of any in the perfect cell, on an atom of a localised state that misses being stable by 0.03 eV, so that state might gain up to some tenths of an eV by relaxing.", "No run was made at a negative charge, since the search stops where PBEsol shows no level of the defect's own for more electrons, so such a state isn't ruled out."]}, "run_times": {"this_property": ["Our DFT code, r²SCAN single point (18 atoms, 48 k-points): 14 s on 4 vCPUs (Intel Xeon).", "Our DFT code, HSE06 single point with band energies (18 atoms, 75 k-points, bands at 1 k-point): 74 s on 16 vCPUs (Intel Xeon).", "Our DFT code, r²SCAN single point with band energies (18 atoms, 75 k-points, bands at 4 k-points): 12 s on 4 vCPUs (Intel Xeon).", "Our DFT code, r²SCAN DFPT Γ-point phonons, permittivity and Born charges with their ground state (18 atoms, 196 k-points, further k-points of its own for the field's response): 3.5 min on 16 vCPUs (Intel Xeon).", "pydefect, finite-size charge corrections, 15 runs: 2 to 5 s each on 4 vCPUs, summing to 41 s.", "Its runs, timed or not, include those on the perfect crystal, and the semilocal search for the defect's structures."]}}